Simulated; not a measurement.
{"formula": "V6MnGa5", "space_group": "Cmmm", "property": "plasma frequency and Fermi velocity", "method": {"name": "r²SCAN", "program": "The DFT code and BoltzTraP2 26.3.1", "known_error": "In our tests on 28 metals, its plasma frequencies missed the measured ones by 13% in the median and were mostly too high, most of all in the magnets Fe and FeSn, at 1.7 and 2.6 times the measured."}, "notes": ["BoltzTraP2 interpolated the bands from 744 irreducible k-points. The sums over the Fermi surface are at 300 K, without spin–orbit coupling. The plasma frequency is Drude's, unscreened. All electrons are taken to have one mean free path λ, which isn't calculated. Correlations that make electrons heavier are left out.", "These are the figures of the magnetic order that is given, and can change much with that order.", "The remaining notes are on the crystal's structure and ground state.", "r²SCAN can give a metal moments that are too large, or that the real one lacks, and can choose the wrong order.", "r²SCAN's large moments on V made several metals' volumes over 5% too large in our tests."], "structure": {"cell": {"a": 3.997, "b": 10.504, "c": 8.063}, "sites": [["V", "4k", 0, 0, 0.2569], ["V", "8n", 0, 0.3364, 0.2507], ["Mn", "2b", 0.5, 0, 0], ["Ga", "2c", 0.5, 0, 0.5], ["Ga", "4i", 0, 0.1593, 0], ["Ga", "4j", 0, 0.1682, 0.5]], "relaxed_in": "r²SCAN", "starting_structure": "a calculated one from the Alexandria database"}, "values": {"plasma_frequency_eV": 2.04, "rms_fermi_velocity_1e5_m_per_s": 2.62, "resistivity_times_mean_free_path_1e-16_ohm_m2": 34.3, "lowest_plasma_frequency_eV": 1.49, "highest_plasma_frequency_eV": 2.36, "resistivity_times_mean_free_path_along_best_axis_1e-16_ohm_m2": 27.8, "resistivity_times_mean_free_path_along_worst_axis_1e-16_ohm_m2": 52.4}, "ground_state": {"method": "r²SCAN", "program": "dft", "energy_above_hull_meV_per_atom": 12, "magnetic_order": "antiferromagnetic"}, "notes_on_the_results": {"notes": ["The plasma frequency is 2.36 eV along b, 2.17 along a and 1.49 along c, with a root mean square of 2.04. On their own k-mesh, these sums have 0.33 states per eV and atom at the Fermi level.", "The resistivity times λ is 27.8 × 10⁻¹⁶ Ω m² along b, 30.7 along a and 52.4 along c, with a harmonic mean of 34.3."]}, "run_times": {"this_property": ["r²SCAN single point with band energies, 8 runs (24 atoms, 320 k-points, spin-polarised): from 66 s (bands at 44 k-points) to 3.3 min (bands at 320 k-points) on 16 vCPUs (AMD EPYC), summing to 18 min.", "BoltzTraP2, band interpolation and Boltzmann transport, 4 runs (24 atoms, 18 bands): from 3 s (44 irreducible k-points) to 6 s (744 irreducible k-points) on 4 vCPUs (AMD EPYC), summing to 16 s.", "Together these used 4.9 vCPU-hours."]}}